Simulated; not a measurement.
{"formula": "Li2SeO4", "space_group": "R-3", "property": "dielectric response", "method": {"name": "r²SCAN perturbation theory, at 0 K", "program": "dft", "known_error": "In our tests against measurements, in r²SCAN, electronic permittivities of main-group and closed-shell compounds were typically 4% too high (65 crystals), and static ones under 20 were 4% off (85, mostly measured at room temperature)."}, "notes": ["The indices and the reflectance, at normal incidence, hold well below the gap and above the vibrations, and the polarisability is by Clausius and Mossotti's relation. A single permittivity is a mean over directions, and the single index and the reflectance follow from the mean electronic permittivity. The principal indices are listed lowest first, and the birefringence is their spread.", "Tensors have x along a and y in the plane of a and b, and a Born tensor is that of the atom at its site's listed position, with a row for each direction of the field. An element's sites are numbered in the structure's order.", "The listed frequencies are harmonic, at Γ and transverse, with each degenerate set given once. Stability away from Γ wasn't calculated.", "The remaining notes are on the crystal's structure and ground state.", "The gap in r²SCAN is typically 20 to 30% too narrow, by our tests."], "structure": {"cell": {"a": 13.954, "c": 9.306}, "sites": [["Li", "18f", 0.0163, 0.2081, 0.0856], ["Li", "18f", 0.0196, 0.212, 0.4154], ["Se", "18f", 0.0147, 0.2126, 0.7503], ["O", "18f", 0.0039, 0.3244, 0.7486], ["O", "18f", 0.0786, 0.2086, 0.8967], ["O", "18f", 0.0812, 0.2094, 0.606], ["O", "18f", 0.1042, 0.215, 0.2501]], "relaxed_in": "r²SCAN", "starting_structure": "a measured one from the Crystallography Open Database"}, "values": {"static_permittivity": 4.9, "electronic_permittivity": 2.44, "ionic_permittivity": 2.46, "refractive_index": 1.56, "principal_refractive_indices": [1.559, 1.559, 1.566], "birefringence": 0.008, "reflectance_below_the_gap": 0.048, "electronic_polarisability_Å3_per_formula_unit": 6.74, "static_permittivity_tensor": [[4.82, 0, 0], [0, 4.82, 0], [0, 0, 5.05]], "electronic_permittivity_tensor": [[2.43, 0, 0], [0, 2.43, 0], [0, 0, 2.45]], "born_charges_e": [{"site": "Li1", "mean": 1.1, "tensor": [[1.18, -0.03, 0.21], [0.08, 1.0, -0.05], [-0.14, -0.15, 1.11]]}, {"site": "Li2", "mean": 1.1, "tensor": [[1.0, 0.11, -0.2], [0, 1.16, 0.05], [0.12, 0.14, 1.15]]}, {"site": "Se", "mean": 3.24, "tensor": [[3.29, 0.16, -0.09], [0.14, 3.21, 0], [0, 0.04, 3.22]]}, {"site": "O1", "mean": -1.34, "tensor": [[-1.39, 0.34, 0.04], [0.35, -1.68, 0.01], [-0.01, 0.03, -0.97]]}, {"site": "O2", "mean": -1.36, "tensor": [[-1.44, -0.02, -0.38], [-0.04, -0.93, -0.01], [-0.4, 0.04, -1.69]]}, {"site": "O3", "mean": -1.37, "tensor": [[-1.48, -0.01, 0.45], [0.02, -0.92, 0.04], [0.4, -0.05, -1.71]]}, {"site": "O4", "mean": -1.37, "tensor": [[-2.09, 0.11, 0.01], [0.12, -0.91, -0.01], [-0.01, 0, -1.11]]}], "infrared_active_frequencies_cm-1": [79, 93, 112, 118, 128, 131, 144, 164, 180, 230, 303, 314, 325, 337, 345, 360, 367, 369, 390, 395, 410, 431, 432, 442, 455, 466, 488, 497, 501, 510, 519, 531, 860, 862, 870, 874, 876, 889, 916, 917], "permittivity_that_each_adds": [0.0, 0.02, 0.0, 0.0, 0.0, 0.13, 0.05, 0.1, 0.02, 0.04, 0.06, 0.09, 0.16, 0.03, 0.07, 0.03, 0.01, 0.03, 0.33, 0.05, 0.03, 0.04, 0.16, 0.05, 0.26, 0.0, 0.11, 0.16, 0.06, 0.03, 0.0, 0.01, 0.03, 0.08, 0.05, 0.12, 0.03, 0.02, 0.0, 0.0], "other_optical_frequencies_cm-1": [70, 71, 94, 106, 116, 118, 131, 140, 165, 166, 199, 213, 296, 314, 317, 323, 335, 344, 352, 365, 377, 390, 421, 426, 440, 456, 466, 472, 492, 501, 513, 514, 539, 542, 857, 867, 872, 876, 881, 887, 904, 908], "highest_polar_longitudinal_frequency_cm-1": 945}, "ground_state": {"method": "r²SCAN", "program": "dft", "energy_above_hull_meV_per_atom": 0, "magnetic_order": "none"}, "notes_on_the_results": {"notes": ["Of the 2.46 that the ions add to the mean permittivity, 0.33 comes from the vibration at 390 cm⁻¹ (kinetic energy 46% O, 43% Li and 11% Se) and 0.26 from that at 455 cm⁻¹ (68% Li and 30% O). The lowest vibration that adds 0.1 or more is at 131 cm⁻¹ (97% O), and adds 0.13. The polar vibrations' mean frequency, weighted by what each adds and taken over inverse squares, is 304 cm⁻¹. That leaves out those under 131 cm⁻¹, which together add only 0.03.", "The lowest optical vibration's kinetic energy is 51% O and 45% Se, and the highest one's 78% O and 22% Se.", "The structure's symmetry forbids piezoelectricity."]}, "run_times": {"this_property": ["r²SCAN DFPT Γ-point phonons, permittivity and Born charges with their ground state (42 atoms, 3×3×3 k-mesh, further k-points of its own for the field's response): 75 s on 16 vCPUs (AMD EPYC)."]}}